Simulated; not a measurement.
{"formula": "Mg12Zn6Ga", "space_group": "R-3", "property": "optical response and colour of a metal", "method": {"name": "r²SCAN", "program": "dft", "known_error": "In our tests on 21 metals, its reflectance near 633 nm missed the measured one by 4 percentage points in the median, but by 19 to 28 in copper, TiN and AuAl₂, and in an earlier test by 38 in VN."}, "notes": ["The spectrum is that of independent particles, without local fields or spin–orbit coupling. The free electrons' damping isn't calculated, but taken as 0.1 eV. The transitions between bands are smeared by 0.1 eV, and their lifetimes, which would smooth peaks and dips, are left out.", "A reflectance is a flat surface's at normal incidence, and the colour is that of its mirror reflection in daylight. They and ε are means over polarisations. The film is free-standing and has that mean ε, and the sunlight is AM1.5G. The sphere is far smaller than the wavelength, and a value for a range is a mean over photon energy.", "The lowest plasmon is taken as the first energy at which ε₁ rises through zero with an ε₂ under 2, or under 5 if that zero is sharp. The strongest peak of energy loss can lie far higher. Over 8 eV ε₁ often grazes zero, so the plasmon can be many eV wide, and another zero could have counted. Its energy hasn't been tested against measurement."], "structure": {"cell": {"a": 12.956, "c": 7.36}, "sites": [["Mg", "18f", 0.0071, 0.1383, 0.665], ["Mg", "18f", 0.0657, 0.5626, 0.6715], ["Zn", "18f", 0.0322, 0.2804, 0.3307], ["Ga", "3a", 0, 0, 0]], "relaxed_in": "r²SCAN", "starting_structure": "a calculated one from the Alexandria database"}, "values": {"unscreened_plasma_energy_of_free_electrons_eV": 5.87, "least_unscreened_plasma_energy_over_polarisations_eV": 5.76, "polarisation_of_plasmon_and_onset": "none, as they are those of the mean ε", "lowest_plasmon_eV": 11.76, "interband_onset_eV": null, "reflectance_percent": {"450 nm": 87, "550 nm": 87, "633 nm": 87, "650 nm": 87}, "permittivity_at_633_nm": {"ε1": -37, "ε2": 18}, "interband_ε2": {"0.5 eV": 202, "0.75 eV": 120, "1 eV": 70, "1.25 eV": 50, "1.5 eV": 39, "2 eV": 16, "3 eV": 4.8, "5 eV": 0.96}, "plasmonic_quality_−ε1/ε2_at_633_nm": 2.1, "colour_CIELAB": {"L*": 95, "a*": 0, "b*": 0, "C*": 0}, "sunlight_absorbed_by_an_opaque_piece_percent": 14, "daylight_through_a_10_nm_film_percent": 16, "width_of_hyperbolic_range_eV": 0.0, "absorption_of_a_small_sphere_in_water_um2_per_um3": {"400 to 700 nm": 5.1, "700 to 1350 nm": 1.5}, "mean_interband_ε2_from_800_to_2500_nm": 87}, "ground_state": {"method": "r²SCAN", "program": "dft", "energy_above_hull_meV_per_atom": 85, "magnetic_order": "none"}, "notes_on_the_results": {"notes": ["The free electrons' plasma energy is 5.87 eV (5.8 across c and 6.1 along c). With the transitions between bands, the lowest plasmon lies at 11.76 eV, where the mean ε₁ rises through zero and ε₂, with the free electrons' part, is 0.23.", "The mean ε₂ of the transitions between bands is already over 1 at 0.3 eV, the lowest energy that is looked at, so no onset is given. A clear window, in which it stays under 1 just above the plasmon, is looked for only where the plasmon lies under 5 eV.", "The absorption of a small sphere of it in water has no strong, clear peak between 0.5 and 5 eV, but rises to 143 μm² per μm³ by 5 eV. The sphere's plasmon needs ε₁ near −3.5 and a small ε₂."]}, "run_times": {"this_property": ["r²SCAN single point with independent-particle optics (19 atoms, 200 k-points, 100-point k-mesh for the optics, 208 bands, k·p interpolation between the k-points): 1.7 min on 16 vCPUs (Intel Xeon)."]}}